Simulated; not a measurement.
{"formula": "Ga2GeSe", "space_group": "I-42d", "property": "surface energy and band edges", "of": {"face": "(1 0 1)", "terminations": ["Se, with Ga at 0.64 Å beneath it as cut", "Ga, with Ge at 0.53 Å beneath it as cut"]}, "method": {"name": "r²SCAN on a slab", "program": "dft"}, "notes": ["The cut breaks 8.1 Ga–Se (2.56 Å) and 2.7 Ga–Ge (2.42 Å) bonds per nm², for the two new faces together.", "The slab's two sides differ, so its energy and stress are their means, and any pair of numbers is in the order of the terminations.", "The slab is bare and stoichiometric. A learned potential (PET-OMat) chose its cut."], "caution": "Some of these results are doubtful; see the notes after them.", "values": {"mean_surface_energy_J_per_m2": null, "ionisation_energy_eV": null, "electron_affinity_eV": null}, "structure": {"cell": {"a": 5.728, "c": 11.579}, "sites": [["Ga", "8d", 0.2283, 0.25, 0.125], ["Ge", "4a", 0, 0, 0], ["Se", "4b", 0, 0, 0.5]], "relaxed_in": "r²SCAN", "starting_structure": "a calculated one from the Alexandria database", "slab": {"atoms": 32, "thickness_A": 20.5, "surface_cell": {"a": 5.73, "b": 7.07, "gamma": 113.9}}}, "ground_state": {"method": "r²SCAN", "program": "dft", "energy_above_hull_meV_per_atom": 0, "magnetic_order": "none"}, "notes_on_the_results": {"notes": ["As cut, the slab has an electric field inside, from a polar cut or from charge that passes between its sides, and it wasn't relaxed. Another termination of this face needn't have one. Such a field tilts a slab's levels, and makes its energy depend on its thickness. So its figures are unreliable, and none is given as a value.", "The remaining notes are on the crystal's structure and ground state.", "At its size, the gap in r²SCAN is typically 20 to 40% too narrow, by our tests, and can be under half the real one."], "on_the_method": {"known_error": "None applies, since it gives no value."}}, "run_times": {"this_property": ["The learned potential PET-OMat, first guess at the structure, which DFT may not use (8 atoms): 14 s on 4 vCPUs (AMD EPYC).", "The learned potential PET-OMat, screening and relaxations of candidate slabs, 3 runs (at most 128 atoms): from 66 s (1 face) to 5.5 min (13 faces) on 16 vCPUs, summing to 8.0 min.", "r²SCAN relaxation in a fixed cell, 8 runs (cell with vacuum): from 25 s (24 atoms, 16 k-points, 4 steps) to 2.9 min (48 atoms, 12 k-points, 11 steps) on 16 vCPUs (AMD EPYC), summing to 12 min.", "r²SCAN single point, 9 runs: from 16 s (8 atoms, 144 k-points) to 2.6 min (8 atoms, 1,040 k-points) on 4 vCPUs (AMD EPYC), summing to 7.4 min.", "r²SCAN single point, 14 runs: from 16 s (24 atoms, 25 k-points, cell with vacuum) to 5.6 min (64 atoms, 48 k-points, cell with vacuum) on 16 vCPUs (AMD EPYC), summing to 18 min.", "r²SCAN single point with band energies, 4 runs (cell with vacuum): from 54 s (32 atoms, 25 k-points, bands at 28 k-points) to 2.4 min (64 atoms, 15 k-points, bands at 18 k-points) on 16 vCPUs (AMD EPYC), summing to 6.7 min.", "r²SCAN single point with band energies, 2 runs (8 atoms, bands at 1 k-point): 8 s (75 k-points) and 8 s (5×5×5 k-mesh) on 4 vCPUs (AMD EPYC).", "HSE06 single point with band energies (8 atoms, 75 k-points, bands at 1 k-point): 27 s on 16 vCPUs (AMD EPYC).", "HSE06 single point, 3 runs (cell with vacuum): from 5.8 min (24 atoms, 9 k-points) to 58 min (48 atoms, 6 k-points) on 16 vCPUs (AMD EPYC), summing to 71 min.", "HSE06 single point (48 atoms, 6 k-points, cell with vacuum): 34 min on 32 vCPUs (AMD EPYC).", "Together these used 50 vCPU-hours.", "These runs were for 5 cuts of its faces together."]}}